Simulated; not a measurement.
{"formula": "KLi2MnBr6", "space_group": "P-1", "property": "magnetic ordering temperature, exchange couplings and magnons", "method": {"name": "r²SCAN+U+rVV10 (U = 1.7 eV on Mn) fit to collinear orders' energies, with a classical Monte Carlo", "program": "The DFT code and UppASD 6.0.2", "known_error": "On oxides and fluorides with a U it was mostly too low, and came within a quarter of the measured ordering temperature for 7 of 9 in our first test but only 1 of 11 in a second, where it gave 0.1 to 2 times the measured one, and it was far too high for a ferromagnetic iodide."}, "notes": ["These values belong to the calculated collinear order, which may well not be the real one, and another order would have others.", "The couplings are from the energies of collinear orders, with the relaxed crystal held. 18 runs were made, in cells of up to 40 atoms. The k-meshes have 18 to 48 points.", "The Curie–Weiss temperature is much rougher than an ordering temperature, and can have the wrong sign where couplings compete.", "With the same couplings, quantum spins S would have mean-field and Curie–Weiss temperatures (S + 1)/S times as large as these classical ones.", "With a U the couplings and magnons may still be too strong. Classical spins order too low, which can hide that in the temperature.", "The remaining notes are on the crystal's structure and ground state.", "In our tests on five chlorides and bromides, the gap in r²SCAN with a U was up to 1.5 eV too narrow.", "r²SCAN+U+rVV10 can choose the wrong magnetic order, or give one to a crystal that really has none."], "caution": "Some of these results are doubtful; see the notes after them.", "values": {"neel_temperature_K": null}, "structure": {"cell": {"a": 6.522, "b": 6.56, "c": 8.433, "alpha": 69.91, "beta": 66.49, "gamma": 63.19}, "sites": [["K", "1a", 0, 0, 0], ["Li", "2i", 0.1501, 0.1677, 0.4902], ["Mn", "1h", 0.5, 0.5, 0.5], ["Br", "2i", 0.1143, 0.4448, 0.6946], ["Br", "2i", 0.2515, 0.8873, 0.2948], ["Br", "2i", 0.4466, 0.7501, 0.6897]], "relaxed_in": "r²SCAN+U+rVV10 (U = 1.7 eV on Mn)", "starting_structure": "a calculated one from the Alexandria database"}, "ground_state": {"method": "r²SCAN+U+rVV10", "program": "dft", "energy_above_hull_meV_per_atom": 61, "magnetic_order": "antiferromagnetic", "kind_of_order_is_decided_in_this_method": false}, "notes_on_the_results": {"notes": ["The fit is too poor for any of the figures below to be given as a value. Such a misfit comes from couplings of more than two spins, from orbitals that are filled differently in different orders, or from longer couplings than could be fitted.", "They are fitted to E = −Σ J e·e over pairs of unit vectors, so a positive J favours parallel spins. There are 6 couplings, out to 8.7 Å, which take in those of longer bonds. Of the couplings, 3 are too small to tell from none, and taken as none. The fit misses the energies by 0.36 meV per spin, where those energies span 3.7 meV per spin. The spins are Mn 4.0 μB, by the orders' net moments.", "The chief couplings in meV, each with the first atom's number of such neighbours and how their spins lie: Mn–Mn +0.85 (2 at 6.52 Å, parallel), +0.73 (2 at 6.56 Å, opposed), −0.72 (2 at 6.85 Å, opposed).", "All of one atom's couplings add up to: Mn +1.68 meV. In such a sum each counts as positive where it favours this order.", "Cooled in UppASD, the model ends in a spiral or canted state, 0.32 meV per spin below this order. That gain is 27.3% of the cooled state's energy. In that state the Mn–Mn pairs at 6.56 Å that are opposed in this order have a mean cosine of +0.43, and the Mn–Mn pairs at 6.85 Å that are opposed in this order have a mean cosine of −0.43. The gain is under twice what the fit misses its own energies by, so it doesn't show which state is really lower.", "In a classical Monte Carlo (UppASD) the cooled state orders at 2.7 K, against 8.9 K in mean field. That state isn't the collinear order that was calculated. In one direction its order has next to no stiffness, since its layers or chains are hardly coupled or since couplings cancel, and a lone layer or chain of such spins never quite orders. So the Monte Carlo's figure is only an estimate: the temperature at which the order spreads across the finite sample that was simulated, or across one of its layers. Whether and where the real crystal orders would depend on its anisotropy and on quantum fluctuations, which are left out. The Curie–Weiss temperature is +6.6 K for these classical spins.", "The remaining notes are on the crystal's structure and ground state.", "The magnetic order is undecided, since the lowest states are too close to rank with confidence.", "The gap depends on the order: in r²SCAN+U+rVV10 and on the same k-points, another state, with a net moment of 4.0 μB per formula unit, has a gap that is 0.13 eV narrower."]}, "run_times": {"this_property": ["r²SCAN+U+rVV10 single point, 18 runs (spin-polarised): from 7 s (20 atoms, 40 k-points) to 47 s (40 atoms, 18 k-points) on 16 vCPUs, summing to 5.0 min.", "UppASD, classical Heisenberg Monte Carlo temperature scan with the model's ground state (2 spins and 6 couplings per cell, supercells of some thousands of spins): 53 s on 16 vCPUs (AMD EPYC).", "Together these used 93 vCPU-minutes."]}}